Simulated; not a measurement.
{"formula": "ScNiRh4Ga2", "space_group": "P4/mmm", "property": "electric field gradients and quadrupole couplings", "method": {"name": "r²SCAN", "program": "our DFT code", "known_error": "In our tests on 74 crystals, none a known magnet or with a U, 83 quadrupole couplings lay typically 10% from the measured ones, but small ones can be far off, and in four salts with nearly degenerate d orbitals Fe's Mössbauer splittings were mostly 1.6 to 3 times too large."}, "notes": ["The gradients are for atoms at rest. Vzz is the tensor's principal value of largest size. A coupling is the size of eQVzz/h, for the isotope's tabulated quadrupole moment Q (Stone, IAEA, INDC(NDS)-0833, 2021). A site's number counts its element's sites in the structure's order.", "The gradient at Ni is less sure than the known error says. In our repeats of gradients over 0.3 × 10²¹ V/m² that passed our other checks, our DFT code's and VASP's sizes differed by over a quarter at 17 of 48 sites of Ni and 12 of 44 of Ir, against 4% of all others.", "The gradients are those of the magnetic state, whose order, uneven filling of the orbitals or slight distortion can give a site a gradient or an asymmetry that the structure's symmetry forbids. Where it makes a site's atoms differ, the largest is given. An NQR line leaves out the hyperfine field of that order, which would split it.", "The remaining notes are on the crystal's structure and ground state.", "r²SCAN can give a metal moments that are too large, or that the real one lacks, and can choose the wrong order."], "caution": "Some of these results are doubtful; see the notes after them.", "structure": {"cell": {"a": 4.268, "c": 6.082}, "sites": [["Sc", "1a", 0, 0, 0], ["Ni", "1d", 0.5, 0.5, 0.5], ["Rh", "4i", 0, 0.5, 0.2639], ["Ga", "1b", 0, 0, 0.5], ["Ga", "1c", 0.5, 0.5, 0]], "relaxed_in": "r²SCAN", "starting_structure": "a calculated one from the Open Quantum Materials Database"}, "values": {"sites": {"Sc": {"Vzz_1e21_V_per_m2": 0.03}, "Ni": {"Vzz_1e21_V_per_m2": 7.94, "asymmetry": 0.0, "isotope": "61Ni", "quadrupole_coupling_size_MHz": 31.1, "highest_NQR_line_MHz": 15.6}, "Rh": {"Vzz_1e21_V_per_m2": 0.98, "asymmetry": 0.34}, "Ga1": {"Vzz_1e21_V_per_m2": -1.48, "asymmetry": 0.0, "Vzz_axis": "along c", "isotope": "69Ga", "quadrupole_coupling_size_MHz": 6.1, "highest_NQR_line_MHz": 3.05}, "Ga2": {"Vzz_1e21_V_per_m2": 1.77, "asymmetry": 0.0, "Vzz_axis": "along c", "isotope": "69Ga", "quadrupole_coupling_size_MHz": 7.31, "highest_NQR_line_MHz": 3.66}}}, "ground_state": {"method": "r²SCAN", "program": "our DFT code", "energy_above_hull_meV_per_atom": 0, "magnetic_order": "antiferromagnetic"}, "notes_on_the_results": {"notes": ["By Löwdin's projections, Ga1's p orbital along the axis of Vzz holds 0.80 electrons, and the two across it 0.79 each on average; Ga2's p orbital along the axis of Vzz holds 0.81 electrons, and the two across it 0.83 each on average. These counts move charge from anions to cations, so they compare only between sites with like neighbours, and to about 0.03 electron. In our tests an imbalance of under 0.2 electron followed the gradient poorly.", "At Sc, Ni and Rh, a coarser mesh of k-points may change the gradient by up to a quarter, or by 0.04 × 10²¹ V/m² where it is small.", "At Sc the asymmetry comes out as 0.00, and 45Sc's coupling and highest NQR line as 0.135 and 0.029 MHz. Only Vzz is given as a value, and it shows only that the gradient is near zero, since in a metal so small a one may be mostly the k-mesh's noise."]}, "run_times": {"this_property": ["Our DFT code, r²SCAN single point with electric field gradients, 2 runs (16 atoms, spin-polarised): 24 s (384 k-points) and 46 s (864 k-points) on 16 vCPUs (AMD EPYC).", "Our DFT code, r²SCAN single point (16 atoms, 384 k-points, spin-polarised): 28 s on 16 vCPUs (AMD EPYC).", "Together these used 26 vCPU-minutes."]}}